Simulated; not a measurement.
{"formula": "BaMn4O8", "space_group": "I4/m", "property": "relaxed structure and formation energy", "method": {"name": "r²SCAN+U (U = 1.7 eV on Mn)", "program": "dft", "known_error": "On oxides and halides with a U in our tests, it missed measured formation enthalpies by 0.03 eV per atom and volumes by 1% on average. Its competing phases and elements may have used any of our builds. Put on one zero, their energies agreed within 0.13 meV per atom in nine of ten, but about one magnetic run in fifty ended in another state."}, "notes": ["A learned potential took the relaxation's first steps, and DFT finished it. No distortion of lower symmetry was looked for, except any that an order of spins or orbitals brings, so the crystal may be unstable against one.", "The hull is built from a list of measured and predicted phases of these elements, in the same method. Most of those were relaxed by a learned potential and then loosely by DFT, which in a few left the potential's cell as it was.", "The energies of the metals with a U, and of O₂, F₂ and Cl₂, each have a shift that is fitted to measured formation enthalpies.", "The states at the Fermi level are averaged over about 0.1 eV.", "A label such as O1 counts that element's sites, in the structure's order.", "The formation energy is relative to bcc Ba, Mn's fitted energy and O₂'s fitted energy.", "The relaxed crystal is itself among the listed phases, one from the Materials Project.", "r²SCAN+U can choose the wrong magnetic order, or give one to a crystal that really has none."], "caution": "Some of these results are doubtful; see the notes after them.", "values": {"formation_energy_eV_per_atom": -2.142, "energy_above_hull_meV_per_atom": 56, "band_gap_eV": 0.0, "states_at_fermi_level_per_eV_per_atom": 0.17, "unenhanced_sommerfeld_coefficient_mJ_per_K2_per_mol_of_atoms": 0.4, "density_g_per_cm3": 5.6, "volume_Å3_per_atom": 11.07, "magnetic_order": "ferromagnetic", "kind_of_order_is_decided_in_this_method": true, "net_moment_μB_per_formula_unit": 14.0, "dimensions_of_bonding": 3, "is_polar": false, "nearest_neighbours_Å": {"Mn–O": 1.86, "Ba–O": 2.83}, "neighbours": {"Ba": "12 O (8 at 2.83 and 4 at 3.22 Å) and 2 Ba at 3.11 Å", "Mn": "6 O at 1.86 to 2.07 Å [MnO₆ octahedron, uneven bonds, angles 78 to 105°]", "O1": "3 Mn (1 at 1.86 and 2 at 1.95 Å) and 1 Ba at 3.22 Å", "O2": "3 Mn (1 at 1.92 and 2 at 2.07 Å) and 2 Ba at 2.83 Å"}, "shortest_distances_of_other_pairs_Å": {"Mn–Mn": 2.96, "Ba–Mn": 3.55}, "lowest_mixture_of_other_formulas": [{"formula": "BaMn6O12", "space_group": "C2/m", "share_of_atoms": 0.626, "formation_energy_eV_per_atom": -2.112, "structure_is_from": "the Materials Project"}, {"formula": "BaMnO3", "space_group": "P6_3mc", "share_of_atoms": 0.22, "formation_energy_eV_per_atom": -2.539, "structure_is_from": "the Materials Project"}, {"formula": "Mn3O4", "space_group": "I4_1/amd", "share_of_atoms": 0.154, "formation_energy_eV_per_atom": -2.061}], "energy_above_that_mixture_meV_per_atom": 56}, "measured": ["Measured on Ba2Mn8O16 (hollandite): density 4.9 g/cm³."], "structure": {"cell": {"a": 9.622, "c": 3.11}, "sites": [["Ba", "2a", 0, 0, 0], ["Mn", "8h", 0.1516, 0.3361, 0], ["O", "8h", 0.0418, 0.6675, 0], ["O", "8h", 0.3055, 0.6507, 0]], "relaxed_in": "r²SCAN+U (U = 1.7 eV on Mn)", "before_relaxation": {"source": "a calculated one from the Materials Project", "space_group": "C2/m", "cell": {"a": 13.752, "b": 3.163, "c": 9.67, "beta": 133.9}, "sites": [["Ba", "2a", 0, 0, 0], ["Mn", "4i", 0.149, 0, 0.483], ["Mn", "4i", 0.3375, 0, 0.184], ["O", "4i", 0.0422, 0, 0.7219], ["O", "4i", 0.302, 0, 0.9486], ["O", "4i", 0.3426, 0, 0.3848], ["O", "4i", 0.3462, 0, 0.6554]]}}, "notes_on_the_results": {"notes": ["The crystal's relaxation began in space group C2/m with 13 atoms in the primitive cell, and ended within 0.03 Å of the higher symmetry of space group I4/m.", "Through its 12 O, Ba shares faces with 2 Ba and 4 Mn, edges with 8 Mn, and corners with 8 Mn. Through its 6 O, Mn shares a face with 1 Ba, edges with 2 Ba and 4 Mn, and corners with 2 Ba and 4 Mn (Mn–O–Mn 127°).", "Another structure of this formula, one from the Materials Project in space group P-1, lies 23 meV per atom below the crystal. That structure has a formation energy of −2.165 eV per atom and 12.1 Å³ per atom, and is listed with 78 atoms in its primitive cell. On its own mesh of k-points, that structure's gap is 0.6 eV in r²SCAN+U (a full calculation may find another magnetic order, and a gap that differs by about 1 eV).", "Another structure of this formula, one from the Materials Project in space group C2/m, is level with the crystal, and has nearly the same volume.", "Occupations of the d shells' natural orbitals, out of 1 for each spin, with U = 1.7 eV on Mn: Mn, majority 0.99 × 3, 0.77, 0.53 and minority 0.26, 0.21, 0.10, 0.09, 0.06.", "The electrons with a U may settle in several states, and this is the lowest that a search found in this cell.", "The crystal comes out as a metal with its U, which suits insulators: a U favours moments, and an order of charges or orbitals that would open a gap can be missed."]}, "run_times": {"relaxation_and_ground_state": ["r²SCAN+U single point, 4 runs (13 atoms, spin-polarised): from 11 s (40 k-points, light settings) to 17 s (81 k-points) on 4 vCPUs (AMD EPYC), summing to 54 s.", "r²SCAN+U single point, 12 runs (spin-polarised): from 9 s (13 atoms, 192 k-points, light settings) to 26 s (26 atoms, 96 k-points, light settings) on 16 vCPUs (AMD EPYC), summing to 3.2 min.", "r²SCAN+U search for the lowest filling of the orbitals, 2 runs (13 atoms, 24 k-points, spin-polarised, light settings): 12 to 20 s each on 4 vCPUs (AMD EPYC).", "r²SCAN+U relaxation, 5 runs (spin-polarised): from 29 s (13 atoms, 625 k-points, 2 steps) to 40 s (26 atoms, 150 k-points, 6 steps) on 16 vCPUs (AMD EPYC), summing to 2.8 min.", "r²SCAN+U single point with band energies, 3 runs (13 atoms, 648 k-points, spin-polarised): from 21 s (bands at 26 k-points) to 36 s (bands at 414 k-points) on 16 vCPUs (AMD EPYC), summing to 81 s.", "Together these used 2.0 vCPU-hours."]}}